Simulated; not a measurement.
{"formula": "Cs2Hg2GeBr4", "space_group": "I4/mmm", "property": "relaxed structure and formation energy", "method": {"name": "r²SCAN+rVV10", "program": "our DFT code"}, "notes": ["A learned potential took the relaxation's first steps, and DFT finished it. No distortion of lower symmetry was looked for, except any that an order of spins or orbitals brings, so the crystal may be unstable against one.", "The hull is built from a list of measured and predicted phases of these elements, in the same method. Most of those were relaxed by a learned potential and then loosely by DFT, which in a few left the potential's cell as it was.", "Our list of phases has no other structure of this formula, so none was compared.", "With spin–orbit coupling a gap in r²SCAN+rVV10 is usually too narrow, so it needn't be nearer the real one than the gap without."], "caution": "Some of these results are doubtful; see the notes after them.", "structure": {"cell": {"a": 8.408, "c": 8.385}, "sites": [["Cs", "4d", 0, 0.5, 0.25], ["Hg", "4e", 0, 0, 0.329], ["Ge", "2a", 0, 0, 0], ["Br", "8h", 0.2332, 0.2332, 0]], "relaxed_in": "r²SCAN+rVV10", "before_relaxation": {"source": "a calculated one from the Alexandria database", "space_group": "I4/mmm", "cell": {"a": 8.61, "c": 8.867}, "sites": [["Cs", "4d", 0, 0.5, 0.25], ["Hg", "4e", 0, 0, 0.3263], ["Ge", "2a", 0, 0, 0], ["Br", "8h", 0.2298, 0.2298, 0]]}}, "values": {"formation_energy_eV_per_atom": -1.113, "energy_above_hull_meV_per_atom": 33, "cohesive_energy_eV_per_atom": 2.56, "band_gap_eV": 0.14, "gap_is_direct": false, "least_direct_gap_eV": 0.56, "density_g_per_cm3": 5.93, "volume_Å3_per_atom": 32.93, "magnetic_order": "none", "formation_energy_with_spin_orbit_eV_per_atom": -1.101, "band_gap_with_spin_orbit_eV": 0.0, "states_at_fermi_level_with_spin_orbit_per_eV_per_atom": 0.003, "dimensions_of_bonding": 3, "is_polar": false, "nearest_neighbours_Å": {"Hg–Ge": 2.76, "Ge–Br": 2.77, "Cs–Br": 3.64}, "neighbours": {"Cs": "8 Br at 3.64 Å [CsBr₈ cube]", "Hg": "1 Ge at 2.76 Å and 1 Hg at 2.87 Å (Ge–Hg–Hg 180°)", "Ge": "2 Hg at 2.76 Å and 4 Br at 2.77 Å", "Br": "1 Ge at 2.77 Å and 4 Cs at 3.64 Å"}, "lowest_mixture_of_other_formulas": [{"formula": "CsGeBr3", "space_group": "R3m", "share_of_atoms": 0.556, "formation_energy_eV_per_atom": -1.239, "structure_is_from": "the Materials Project"}, {"formula": "CsBr", "space_group": "Pm-3m", "share_of_atoms": 0.222, "formation_energy_eV_per_atom": -2.06, "structure_is_from": "the Materials Project"}, {"formula": "Hg", "share_of_atoms": 0.222}], "energy_above_that_mixture_meV_per_atom": 33}, "notes_on_the_results": {"notes": ["The values with spin–orbit coupling rest on a further run, with no atom moved. All the others leave it out. In our tests on six compounds, our DFT code and VASP differed by 0.01 eV per atom on average in the coupling's effect on the formation energy. The states at the Fermi level that it has with the coupling are averaged over about 0.1 eV, and the mesh of k-points doesn't resolve so few.", "With a gap as narrow as this crystal's, r²SCAN+rVV10 can put the wrong valley lowest, as it does in Ge.", "The formation energy is relative to bcc Cs, solid Hg, diamond Ge and solid Br₂.", "No moments survive from a start with parallel spins.", "The band gap is indirect, from a point near k = (0, 0, 0.45) to the zone-boundary point k = (0.5, 0, 0.5). The least direct gap lies at the zone-boundary point k = (0.5, 0, 0.5). Here k is in the reciprocal axes of the conventional cell.", "With spin–orbit coupling any gap is at most 0.04 eV.", "In r²SCAN+rVV10, a gap as narrow as this crystal's is often half the real one, or less."], "on_the_method": {"known_error": "On compounds with a large volume per atom in our tests, it missed measured formation enthalpies by 0.06 eV per atom and volumes by 1.7% on average. Its competing phases and elements may have used any of our builds. Put on one zero, their energies agreed within 0.13 meV per atom in nine of ten, but about one magnetic run in fifty ended in another state."}}, "run_times": {"relaxation_and_ground_state": ["The learned potential PET-MAD, first guess at the structure, which DFT may not use (9 atoms): 13 s on 4 vCPUs (AMD EPYC).", "Our DFT code, r²SCAN+rVV10 single point, 3 runs (9 atoms): from 10 s (45 k-points) to 19 s (5×5×5 k-mesh) on 4 vCPUs (Intel Xeon), summing to 45 s.", "Our DFT code, r²SCAN+rVV10 relaxation (9 atoms, 3×3×3 k-mesh, 5 steps): 19 s on 4 vCPUs (Intel Xeon).", "Our DFT code, r²SCAN+rVV10 relaxation (9 atoms, 5×5×5 k-mesh, 5 steps): 9 s on 16 vCPUs (Intel Xeon).", "Our DFT code, r²SCAN+rVV10 single point with band energies (9 atoms, 72 k-points, bands at 61 k-points): 9 s on 16 vCPUs (Intel Xeon).", "Our DFT code, r²SCAN+rVV10 single point with band energies, 2 runs (9 atoms, 72 k-points): 11 s (bands at 10 k-points) and 14 s (bands at 20 k-points) on 4 vCPUs (Intel Xeon).", "Our DFT code, r²SCAN+rVV10+SOC single point with band energies (9 atoms, 45 k-points, bands at 8 k-points): 10 s on 16 vCPUs (Intel Xeon).", "Our DFT code, r²SCAN+rVV10+SOC single point with density of states (9 atoms, 4×4×4 k-mesh, 8×8×8 k-mesh for the density of states): 83 s on 16 vCPUs (Intel Xeon).", "Together these used 36 vCPU-minutes."]}}